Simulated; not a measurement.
{"formula": "Ta2Pt3Se8", "space_group": "Pbam", "property": "point defect", "of": {"defect": "Eu on Pt's site", "site": ["Pt", "2a", 0, 0, 0]}, "method": {"name": "HSE06 supercell at one k-point, with the atoms held where r²SCAN left them after a search in PBEsol, and corrected for its size", "program": "VASP 6.6.1, with our DFT code for the band gap and the permittivities, and pydefect 0.10.1 for the correction", "known_error": "Levels of a 4f shell weren't checked against measurement, but in r²SCAN Eu's lay 1.1 and 2.9 eV nearer the valence band, in two crystals, than an empirical model of spectra puts them."}, "notes": ["Each charge's spin was set by Hund's rule."], "caution": "Some of these results are doubtful; see the notes after them.", "values": {"stable_charges": null, "transition_levels": null}, "structure": {"cell": {"a": 11.07, "b": 15.297, "c": 3.587}, "sites": [["Pt", "2a", 0, 0, 0], ["Pt", "4g", 0.1441, 0.2778, 0], ["Ta", "4h", 0.2006, 0.8749, 0.5], ["Se", "4g", 0.0308, 0.8418, 0], ["Se", "4g", 0.2216, 0.9996, 0], ["Se", "4h", 0.0667, 0.3747, 0.5], ["Se", "4h", 0.2347, 0.7085, 0.5]], "relaxed_in": "r²SCAN", "starting_structure": "a calculated one from the Materials Project"}, "ground_state": {"method": "r²SCAN", "program": "our DFT code", "energy_above_hull_meV_per_atom": 0, "magnetic_order": "none"}, "notes_on_the_results": {"notes": ["Charges from +1 to −1 were calculated, in a supercell of 78 atoms whose images lie 10.8 Å apart. There, at one mean-value k-point, away from Γ, VASP relaxed eight defect structures with PBEsol, and then, with r²SCAN, the best at each charge that the defect held. A relaxation stops, often at its first step in the second functional, once it is predicted to gain under 4 meV more in the first or 8 meV in the second, and that gain is counted. One that runs out of steps may have up to 50 meV left. The size correction (after Kumagai and Oba) uses a static permittivity of 11.7 to 18.6 by axis. Of two sites it is on the one that is lowest at a charge of +1, by 0.58 eV in PBEsol. Its other charges were started only there, and on another site its levels may differ.", "VASP then ran HSE06 on two of the defect's structures and on the perfect cell, with the atoms held. Those are the states that were stable in r²SCAN or might become so, with any other spin that lay lowest in PBEsol but that neither of the two could hold, and the hybrid hasn't tested any other charge. The valence-band top is the perfect cell's highest level, moved by r²SCAN's step from its k-point to the true top, and the gap of 1.2 eV is HSE06's by our DFT code. These values leave out spin–orbit coupling, which narrows the ground state's gap by 0.05 eV.", "Its levels in HSE06 aren't settled, since not every run finished soundly.", "Counting from the valence-band top, the study from r²SCAN's energies, in the same gap, has (+1/0) at 0.71 eV.", "These further numbers aren't settled. HSE06 has only a state at a charge of 0, and so no level.", "The remaining notes are on the crystal's structure and ground state.", "At its size, the gap in r²SCAN is typically 20 to 40% too narrow, by our tests, and can be under half the real one."]}, "run_times": {"this_property": ["Our DFT code, r²SCAN single point (26 atoms, 20 k-points): 24 s on 4 vCPUs (AMD EPYC).", "Our DFT code, HSE06 single point with band energies (26 atoms, 24 k-points, bands at 2 k-points): 5.2 min on 32 vCPUs (AMD EPYC).", "Our DFT code, HSE06 single point (26 atoms, 24 k-points): 4.2 min on 32 vCPUs (AMD EPYC).", "Our DFT code, r²SCAN single point with band energies (26 atoms, 32 k-points, bands at 4 k-points): 42 s on 4 vCPUs (AMD EPYC).", "Our DFT code, r²SCAN DFPT Γ-point phonons, permittivity and Born charges with their ground state (26 atoms, 40 k-points, further k-points of its own for the field's response): 15 s on one H100 GPU.", "pydefect, finite-size charge corrections, 8 runs: 2 s each on 4 vCPUs (Intel Xeon), summing to 16 s.", "Its runs, timed or not, include those on the perfect crystal, and the semilocal search for the defect's structures."]}}